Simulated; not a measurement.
{"step": "Mo(CH2CHCH2)4* → Mo(CH2CHCH2)3(CH2CHCH)* + H*", "covered_by": "CH2CHCH2*, 5 in the cell, or 2.9 a nm²", "face": "Mo(110)", "about": "Part of a network of reactions for the thermal atomic layer deposition of Mo on itself. The slab was cut from the crystal at rev-vdW-DF2's lattice (a = 3.149 Å), and is 6.7 Å thick, with its lowest 50% of atoms held. In rev-vdW-DF2's tests of this slab with Cl, CO and an adatom, a finer k-mesh than the energies' moved an energy of adsorption by up to 0.03 eV (1.5%), a wider cell (where the site was the same) by 0.02 eV (0.8%), and more held layers by 0.02 eV (0.9%), where the percentages are of those energies' mean size. ", "method": "Plane-wave PAW DFT in our DFT code. rev-vdW-DF2 made the structures and vibrations, from starts that learned potentials proposed, and r²SCAN+rVV10, optB88-vdW and RPBE are single points on those structures. optB88-vdW is close kin to rev-vdW-DF2, so their agreement shows little. RPBE has no dispersion, so it binds large fragments too weakly, to the slab and to each other. A star marks what is adsorbed. Energies are electronic, with no zero-point energy unless they say so. PET-MAD ran with D3 dispersion. The slab is Mo100, with its lowest 50 atoms held, in a cell of 1.75 nm² by 27.5 Å, with a dipole correction. Its k-mesh is 2×2 shifted for structures and 3×3 for energies, which are extrapolated from a Gaussian smearing of 0.2 eV. Each energy had a search for lower electronic states. rev-vdW-DF2's also tested for a magnet, and the other methods have spin only where it found one. In a bond or a structure the slab's atoms are marked (s) and the layer's (l), and z is from the slab's highest atom under the layer alone. Atoms count as bonded within 1.22 times the sum of their covalent radii plus 0.1 Å, and hollows of different stacking aren't told apart. Wavenumbers are with the slab held still, so by the reduced mass the stretch of a bond to one of its atoms is too low, by up to about half where that atom is much the lighter. The layer is held still too, so the stretch of a heavy atom's bond to one of its light atoms can be several times too low. The layer's copies are spectators, and whatever the equation names is added to them. Every structure has that same count, which stay whole on the slab but are arranged anew, and its energy is taken against the layer alone, as its own search arranged it, which needn't be the lowest way. What is added can squeeze the spectators into the rest of a small cell, which can cost more than on a wide face at this coverage. Only a metal atom that is added, bare or in a complex, may bond to spectators, and not if one of its ligands is their like. Any other bond to one counts as another species, and so as another step. Whether such a layer would form, or last at a process's temperature, isn't tested here. Each reactant and product is at its lowest found, in a cell of its own with the whole layer. But Mo(CH2CHCH2)4* was sought by landing the free molecule, so a lower form may lie behind a barrier. A path may pass through such a form, and the values still count from the given one.", "the_layer_alone_in_rev-vdW-DF2": {"copies_by_their_bonds": {"C to 1 Mo; C to 2 Mo; C to 3 Mo; H to 1 Mo (×2)": 5}}, "search": "The learned potential PET-MAD began 18 scans and 40 guesses with the bonds half made, tried tops in 160 further arrangements of the spectators, and refined the lowest. A further search put DFT's top on the clean face among the spectators. DFT tried only the lowest few paths, and a lower one may exist. Moves between sites, of the spectators too, are taken to be faster than the step.", "known_errors": ["Against 15 barriers of small molecules on Ru, Rh, Ir and NiAl, derived from measurements (three are those of functionals that match molecular beams, one of them RPBE), the mean absolute error was 0.41 eV (46% of the mean size) in rev-vdW-DF2, 0.50 (55%) in r²SCAN+rVV10, 0.35 (39%) in optB88-vdW and 0.16 (18%) in RPBE. On average rev-vdW-DF2 put the 7 from the gas 0.56 eV (77%) too low, the 5 splittings on the surface 0.29 eV (31%) too low and the 3 recombinations 0.28 eV (22%) too high. In rev-vdW-DF2, 29 differences between them of over 0.2 eV (0.87 on average) were 58% off, and 86% had the right sign. So rev-vdW-DF2 missed our pass mark (0.2 eV and 25%, with differences under 50% off and 85% right in sign). RPBE met it. Trends between faces are barely tested. No measured case had a halogen, a precursor or a large ligand, or was on Mo or a silicide.", "In all 26 whole reactions that were checked against tabulated enthalpies (of metal halides, carbonyls and RuO₄), all four methods put the way from the gaseous precursor to the film too far uphill, by a mean 1.6 to 1.9 eV a molecule (47% to 57% of the mean size). Their spread doesn't show this error, and how it's shared among the steps is unknown.", "That check is of clean faces. Among spectators only two values were checked, water's binding among O on Ru and CO's barrier to burning among O on Rh (with 0.44 of a layer, against the measured 0.5), and the mean absolute error was 0.18 eV (20% of the mean size) in rev-vdW-DF2, 0.33 (37%) in r²SCAN+rVV10, 0.18 (21%) in optB88-vdW and 0.27 (30%) in RPBE. These are too few for a pass.", "A lower arrangement may exist. A fragment that is no step's reactant has seldom had such a start.", "Of 161 random states and tops on covered faces, a search twice as long from another seed found one lower by over 0.1 eV for 29 (18%), by 1.12 eV at most, and only a higher one for 25. It found one for 1 of the 2 that had none.", "In 14 random cases with no spin in the narrower cells, VASP's r²SCAN+rVV10 gave the saddles' heights over their two ends within 0.008 eV of this program's on average (1.0% of their mean size), and 0.04 eV at worst."], "outcome": "The top is a saddle that was converged on DFT's forces, with a negative curvature along its mode. DFT relaxations from its two sides gave the structures before and after it. Those could stop at 0.05 eV/Å, so either may be a shelf and no true minimum.", "top_above_the_reactants_eV": {"covered": {"rev-vdW-DF2": 0.67, "r²SCAN+rVV10": 0.72, "optB88-vdW": 0.73, "RPBE": 0.79, "range": "0.12 eV, 16% of their mean size (0.06 eV without RPBE)"}, "clean": {"rev-vdW-DF2": 0.53, "r²SCAN+rVV10": 0.66, "optB88-vdW": 0.61, "RPBE": 0.92}}, "top_above_the_free_molecule_eV": {"covered": {"rev-vdW-DF2": -0.31, "r²SCAN+rVV10": -0.5, "optB88-vdW": -0.4, "RPBE": 1.99, "range": "2.49 eV, 311% of their mean size (0.19 eV without RPBE)", "signs": "differ, but only by RPBE's"}, "clean": {"rev-vdW-DF2": -1.88, "r²SCAN+rVV10": -2.29, "optB88-vdW": -1.55, "RPBE": 0.66}}, "rates": {"about": "By transition-state theory, at kT/h over the highest in free energy of the top and the two sides, with no tunnelling, diffusion or count of equivalent paths. Where two fragments meet, a constant is per site, and is to be multiplied by both coverages. The adsorbate's atoms vibrate harmonically on a rigid slab, with imaginary modes and those under 50 cm⁻¹ raised to that, which understates the entropy of what is loosely bound. They leave out the layer's own vibrations and the entropy of its arrangements. The products apart have no energy here, so no rise to them is counted.", "°C": [200, 300, 400], "forward": {"rev-vdW-DF2_zero_point_change_to_the_top_eV": -0.16, "rev-vdW-DF2_prefactor_over_the_top_at_300_°C_per_s": "9.8e+12", "log10_rate_constant_per_s": {"rev-vdW-DF2": [7.4, 8.4, 9.2], "r²SCAN+rVV10": [6.9, 8.1, 8.9], "optB88-vdW": [6.8, 8.0, 8.8], "RPBE": [6.2, 7.4, 8.3], "range": [1.2, 1.0, 0.9], "range_without_RPBE": [0.6, 0.4, 0.4]}}, "from_the_gas": {"about": "Of an ideal gas that is trapped at every collision, and then either leaves or takes this step, on 15 sites a nm². It assumes a free way to where the path begins, which may be a ready hole in the layer, so the real chance may be orders of magnitude lower.", "collisions_per_site_and_s_at_10_Pa": [5000.0, 4500.0, 4200.0], "log10_chance_per_collision_if_the_way_in_is_free": {"rev-vdW-DF2": [0.0, -0.2, -0.4], "r²SCAN+rVV10": [0.0, 0.0, 0.0], "optB88-vdW": [0.0, 0.0, -0.1], "RPBE": [-23.3, -19.9, -17.5], "range": [23.3, 19.9, 17.5], "range_without_RPBE": [0.0, 0.2, 0.4]}}}, "in_rev-vdW-DF2": {"apart": {"Mo(CH2CHCH2)4*": "C to 3 Mo (×2); H to 1 Mo (×2); C to 1 Mo"}, "along_the_path": {"before": {"eV_against_the_top_on_the_structures_mesh": -0.66, "parting_C23–H24_Å": 1.12, "bonded": "C to 3 Mo (×2); H to 1 Mo (×2); C to 1 Mo"}, "top": {"eV_against_the_top_on_the_structures_mesh": 0.0, "parting_C23–H24_Å": 1.53, "bonded": "C to 3 Mo (×2); H to 1 Mo (×3); C to 1 Mo"}, "after": {"eV_against_the_top_on_the_structures_mesh": -0.88, "parting_C23–H24_Å": 3.05, "bonded": "C to 3 Mo (×2); H to 1 Mo (×2); C to 1 Mo; H to 3 Mo"}}, "at_the_top": {"bonds_to_the_slab_Å": {"C18–Mo(s)": [2.27, 2.41, 2.65], "H19–Mo(s)": [2.12], "C21–Mo(s)": [2.31], "C23–Mo(s)": [2.31, 2.32, 2.35], "H24–Mo(s)": [1.8], "H25–Mo(s)": [2.16]}, "own_bonds_Å": {"Mo1–C2": 2.31, "Mo1–C5": 2.28, "C2–C5": 1.41, "Mo1–C7": 2.29, "C5–C7": 1.42, "Mo1–C10": 2.3, "Mo1–C13": 2.27, "C10–C13": 1.42, "Mo1–C15": 2.36, "C13–C15": 1.41, "Mo1–C21": 2.24, "C18–C21": 1.5, "Mo1–C23": 2.61, "C21–C23": 1.53, "Mo1–C26": 2.32, "Mo1–C29": 2.28, "C26–C29": 1.42, "Mo1–C31": 2.37, "C29–C31": 1.41}, "bader_charge_e": -1.28, "bader_charges_e": {"Mo1": 1.36, "C2": -0.18, "C5": -0.11, "C7": -0.21, "C10": -0.17, "C13": -0.1, "C15": -0.17, "C18": -0.4, "C21": -0.27, "C23": -0.61, "C26": -0.17, "C29": -0.14, "C31": -0.16}, "work_function_eV": {"the_layer_alone": 3.57, "with_it": 3.75}, "wavenumbers_cm-1": "1143i 45 48 58 79 102 126 166 184 197 209 237 259 268 279 292 309 331 334 352 361 373 388 394 402 415 433 499 531 543 563 571 580 652 729 736 743 752 760 771 782 839 845 859 867 872 888 896 909 911 912 928 954 969 990 1003 1004 1006 1009 1025 1086 1159 1191 1196 1202 1215 1221 1238 1239 1312 1378 1390 1400 1440 1457 1466 1482 1493 1500 1682 2595 2657 2846 2908 2945 2951 2989 3012 3030 3032 3034 3038 3051 3057 3090 3098 3108 3113 3129", "to_the_nearest_spectators_Å": ["H3–H(l) 2.14", "H20–H(l) 2.19", "H9–H(l) 2.20"], "structure_Å": "Mo1 0.00 0.00 4.17; C2 -0.86 -2.14 4.24; H3 -0.68 -2.48 3.22; H4 -0.54 -2.83 5.02; C5 -1.89 -1.22 4.52; H6 -2.29 -1.19 5.54; C7 -2.21 -0.20 3.59; H8 -2.91 0.59 3.91; H9 -2.25 -0.43 2.52; C10 0.04 0.13 6.47; H11 1.00 0.48 6.85; H12 -0.34 -0.76 6.99; C13 -0.94 1.02 5.97; H14 -1.99 0.78 6.09; C15 -0.63 2.08 5.09; H16 -1.47 2.60 4.61; H17 0.28 2.66 5.18; C18 -0.83 2.15 1.72; H19 -1.90 1.84 1.94; H20 -0.69 3.14 2.19; C21 0.15 1.14 2.25; H22 1.16 1.57 2.36; C23 0.14 -0.23 1.58; H24 -0.71 -1.51 1.59; H25 1.00 -0.86 1.95; C26 1.82 -1.40 4.50; H27 1.91 -1.56 5.57; H28 1.87 -2.30 3.89; C29 2.26 -0.18 3.92; H30 2.56 -0.18 2.86; C31 2.09 1.05 4.57; H32 2.31 1.96 4.02; H33 2.23 1.14 5.65; Mo(s) -2.27 1.60 -0.13; Mo(s) -0.41 4.03 -0.09; Mo(s) 0.47 1.47 -0.01; Mo(s) -1.32 -1.01 -0.03; Mo(s) 1.47 -1.03 -0.15; H(l) -1.26 -4.32 2.28; H(l) -2.58 3.97 2.93; H(l) -4.38 -0.75 2.09"}}, "notes": ["Mo(CH2CHCH2)4* is bound differently on the clean face (C to 3 Mo (×3); C to 1 Mo (×2); H to 1 Mo (×3); C to 2 Mo), so the two faces' values are of unlike states.", "In RPBE the reactant lies above the free molecule at this structure, so barriers and rates from that state mean little there."], "doubts": ["The barrier to getting through the layer from the gas has no estimate here, and may be what limits this step."], "run_times": ["a search for a fragment's layers with the learned potential PET-MAD (188 atoms): 5,809 s on 16 vCPUs (Intel Xeon).", "anneals by molecular dynamics, and relaxations with a learned potential, and not DFT (140 atoms): 139 s on one shared H100.", "relaxations with a learned potential, and not DFT (140 atoms): 2 s on one shared H100.", "rev-vdW-DF2 relaxation of a slab in our DFT code, 5 runs (140 atoms): 140 to 837 s each on 16 vCPUs (AMD EPYC, Intel Xeon).", "rev-vdW-DF2 single point on a slab in our DFT code, with a search for lower electronic states, 2 runs (140 atoms): 72 to 727 s each on 16 vCPUs (AMD EPYC).", "a search for a fragment's poses with the learned potential PET-MAD (133 atoms): 1,931 s on 16 vCPUs (AMD EPYC).", "a search for a step's saddles with the learned potential PET-MAD, 3 runs (133 to 173 atoms): 2,155 to 3,829 s each on 16 vCPUs (AMD EPYC, Intel Xeon).", "a search for a fragment's poses among spectators with the learned potential PET-MAD (173 atoms): 694 s on 16 vCPUs (AMD EPYC).", "rev-vdW-DF2 search for a saddle and its ends in our DFT code, with the learned potential PET-MAD choosing the steps, 2 runs (173 atoms): 2,397 to 2,828 s each on 16 vCPUs (AMD EPYC, Intel Xeon).", "a run of our DFT code that needed more memory, 2 runs (140 to 173 atoms): 296 to 381 s each on 16 vCPUs (AMD EPYC, Intel Xeon).", "rev-vdW-DF2 single point on a slab in our DFT code, with a search for lower electronic states, 2 runs (140 to 173 atoms): 283 to 585 s each on 32 vCPUs (AMD EPYC, Intel Xeon).", "r²SCAN+rVV10 single point on a slab in our DFT code, with a search for lower electronic states, 2 runs (140 to 173 atoms): 489 to 617 s each on 16 vCPUs (Intel Xeon).", "optB88-vdW single point on a slab in our DFT code, with a search for lower electronic states, 2 runs (140 to 173 atoms): 233 to 269 s each on 16 vCPUs (Intel Xeon).", "RPBE single point on a slab in our DFT code, with a search for lower electronic states, 2 runs (140 to 173 atoms): 116 to 119 s each on 16 vCPUs (AMD EPYC, Intel Xeon).", "rev-vdW-DF2 force constants of an adsorbate by finite differences in our DFT code, 6 runs (173 atoms): 1,330 to 3,316 s each on 16 vCPUs (AMD EPYC, Intel Xeon)."]}